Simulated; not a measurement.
{"formula": "Cs2WS4", "space_group": "Pnma", "property": "spin–orbit splittings at the band edges", "method": {"name": "r²SCAN with spin–orbit coupling", "program": "dft", "known_error": "In our tests on 11 semiconductors with no atom heavier than tellurium, r²SCAN's split-off energies were typically 5% under the measured ones (in Carrier and Wei, arXiv:cond-mat/0403409), while its gaps are usually too narrow, and its spin splittings have had only one test against measurement (Sakano et al., arXiv:1205.3005)."}, "notes": ["The bands, and so the gap, were made self-consistent with spin–orbit coupling, with no atom moved.", "The crystal has an inversion, which with time reversal keeps every level twofold, so no band's spins are split.", "The remaining notes are on the crystal's structure and ground state.", "The gap in r²SCAN+rVV10 is typically 20 to 30% too narrow, by our tests."], "values": {"r²SCAN_gap_without_the_coupling_eV": 2.42, "r²SCAN_gap_with_the_coupling_eV": 2.41, "valence_top_at": "Γ", "conduction_bottom_at": "Γ", "valence_spin_splitting_meV": 0, "valence_spin_splitting_coefficient_α_eV_Å": 0, "conduction_spin_splitting_meV": 0, "conduction_spin_splitting_coefficient_α_eV_Å": 0}, "structure": {"cell": {"a": 10.023, "b": 7.22, "c": 12.746}, "sites": [["Cs", "4c", 0.0371, 0.25, 0.1687], ["Cs", "4c", 0.3409, 0.25, 0.8964], ["W", "4c", 0.2512, 0.25, 0.5784], ["S", "4c", 0.2085, 0.25, 0.4098], ["S", "4c", 0.4677, 0.25, 0.6066], ["S", "8d", 0.1618, 0.0034, 0.6492]], "relaxed_in": "r²SCAN+rVV10", "starting_structure": "a measured one from the Crystallography Open Database"}, "ground_state": {"method": "r²SCAN+rVV10", "program": "dft", "energy_above_hull_meV_per_atom": 0, "magnetic_order": "none"}, "notes_on_the_results": {"notes": ["Without the coupling, neither edge is a threefold level that lies clear of the other bands, so no split-off energy is given."]}, "run_times": {"this_property": ["r²SCAN single point (28 atoms, 12 k-points): 25 s on 4 vCPUs (AMD EPYC).", "r²SCAN single point (28 atoms, 54 k-points): 21 s on 16 vCPUs (AMD EPYC).", "r²SCAN single point with band energies, 3 runs (28 atoms, 12 k-points): from 12 s (bands at 6 k-points) to 26 s (bands at 45 k-points) on 16 vCPUs (AMD EPYC), summing to 51 s.", "r²SCAN+SOC single point with band energies (28 atoms, 12 k-points, with a search for the band edges over many further k-points): 43 s on 16 vCPUs (AMD EPYC).", "Together these used 32 vCPU-minutes."]}}